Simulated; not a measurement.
{"fragment": "SiHC(CH3)(NCH3)2", "formula": "SiC4H10N2", "face": "Ni(111)", "about": "Part of a network of reactions for the thermal atomic layer deposition of Ni on itself. The slab was cut from the crystal at rev-vdW-DF2's lattice (a = 3.497 Å), and is 6.1 Å thick, with its lowest 50% of atoms held. It's a magnet in rev-vdW-DF2, with up to 0.7 μB on an atom, and the learned potentials that proposed its structures take no spin. In rev-vdW-DF2's tests of this slab with Cl, CO and an adatom, a finer k-mesh than the energies' moved an energy of adsorption by up to 0.01 eV (0.8%), a wider cell (where the site was the same) by 0.007 eV (0.4%), and more held layers by 0.01 eV (0.6%), where the percentages are of those energies' mean size. r²SCAN+rVV10 makes the clean slab a stronger magnet than rev-vdW-DF2 does (0.81 μB an atom against 0.65), and can stand apart on it: counted from CH₄ and H₂, it puts a C atom 0.48 eV higher, against at most 0.13 on the pure metals without spin.", "method": "Plane-wave PAW DFT. rev-vdW-DF2 made the structures and vibrations, from starts that learned potentials proposed, and r²SCAN+rVV10, optB88-vdW and RPBE are single points on those structures. optB88-vdW is close kin to rev-vdW-DF2, so their agreement shows little, and RPBE has no dispersion, so it binds large fragments too weakly. A star marks what is adsorbed. Each fragment is alone in its cell on a clean face, where a film that grows is crowded and rough. Energies are electronic, with no zero-point energy unless they say so. The slab is Ni64, with its lowest 32 atoms held, in a cell of 0.85 nm² by 22.5 Å, with a dipole correction. Its k-mesh is 2×2 shifted for structures and 3×3 shifted for energies, which are extrapolated from a Gaussian smearing of 0.2 eV. Each energy had a search for lower electronic states. rev-vdW-DF2's also tested for a magnet, and the other methods have spin only where it found one. Free molecules and solids were relaxed in rev-vdW-DF2 too, in cells and meshes of their own, and each method has one cutoff for them and the slab. Atoms count as bonded within 1.22 times the sum of their covalent radii plus 0.1 Å, and hollows of different stacking aren't told apart. Wavenumbers are with the slab held still, so by the reduced mass the stretch of a bond to one of its atoms is too low, by up to about half where that atom is much the lighter.", "search": "The learned potential PET-MAD relaxed 112 starts, which were made by docking it at random sites. It then tried 96 changes to the lowest. Another learned potential relaxed 144 more starts. DFT relaxed 3 of the proposed structures.", "known_errors": ["Against 9 binding energies of H, O and small molecules on Ru, Rh and Ir, derived from measurements, the mean absolute error was 0.33 eV (29% of the mean size) in rev-vdW-DF2, 0.49 (43%) in r²SCAN+rVV10, 0.33 (29%) in optB88-vdW and 0.29 (25%) in RPBE. In rev-vdW-DF2, all of them were too strong. RPBE's error is mostly that of NH₃ and two alkanes, which it binds too weakly or not at all. In rev-vdW-DF2, 7 differences between them of over 0.2 eV (0.61 on average) were 25% off, and 100% had the right sign. So rev-vdW-DF2 missed our pass mark (0.2 eV and 25%, with differences under 50% off and 85% right in sign). Trends between faces are barely tested. No measured case had a halogen, a precursor or a large ligand, or was on Mo or a compound.", "A random 75 early fragments were searched again, about three times as hard and from another seed. In rev-vdW-DF2 that found a state over 0.1 eV lower (3% of a mean formation energy) in 6 of them, by at most 0.8 eV. The larger ones among them had had about 50 to 65 starts on PET-MAD, where later ones have 112."], "first_starts_that_became_something_else_on_PET-MAD": {"SiHN(C(CH3)(NCH3))(CH3)*": 26, "SiN(C(CH3)(NCH3))(CH3)* + H*": 20, "Me-amd* + H* + Si*": 16, "Me-amd* + SiH*": 13, "others": 25}, "formation_energy_eV": {"reaction": "4 CH4(g) + 2 NH3(g) + SiH4(g) → SiHC(CH3)(NCH3)2* + 8 H2(g)", "rev-vdW-DF2": 3.48, "r²SCAN+rVV10": 3.79, "optB88-vdW": 3.52, "RPBE": 6.48, "range": "3.00 eV, 69% of their mean size (0.31 eV without RPBE)", "signs": "agree"}, "in_rev-vdW-DF2": {"bonded": "N to 2 Ni (×2); Si to 3 Ni", "bonds_to_the_slab_Å": {"N5–Ni(s)": [1.97, 2.02], "Si11–Ni(s)": [2.15, 2.32, 2.56], "N13–Ni(s)": [1.94, 2.0]}, "own_bonds_Å": {"C1–N5": 1.48, "N5–C6": 1.49, "C6–C7": 1.52, "C6–Si11": 2.04, "Si11–H12": 1.51, "C6–N13": 1.47, "N13–C14": 1.47}, "bader_charge_e": -0.29, "bader_charges_e": {"C1": 0.28, "N5": -0.94, "C6": 0.1, "C7": 0.02, "Si11": 1.42, "N13": -0.96, "C14": 0.31}, "work_function_eV": {"clean": 5.33, "with_it": 3.91}, "d_band_centre_of_the_bonded_atoms_when_clean_eV": -1.46, "moment_of_the_cell_μB": {"clean": 41.45, "with_it": 40.38}, "largest_move_of_a_slab_atom_Å": 0.2, "wavenumbers_cm-1": "69 107 125 135 174 201 236 251 269 280 293 307 341 351 390 402 441 451 542 544 653 703 827 973 999 1034 1045 1058 1068 1105 1118 1164 1345 1372 1380 1391 1392 1420 1424 1444 1459 2001 2803 2811 2912 2927 2931 2967 2979 3027 3050", "poses_and_their_eV_above_it_on_the_structures_mesh": [["N to 2 Ni (×2); Si to 3 Ni", 0.0], ["N to 2 Ni (×2); Si to 3 Ni", 0.06]], "structure_Å": "C1 0.00 0.00 2.54; H2 -0.02 0.98 3.03; H3 0.10 -0.80 3.29; H4 0.92 -0.04 1.91; N5 -1.19 -0.26 1.69; C6 -2.46 0.10 2.39; C7 -2.43 -0.15 3.89; H8 -1.62 0.42 4.37; H9 -3.37 0.19 4.35; H10 -2.28 -1.21 4.12; Si11 -2.31 2.05 1.79; H12 -1.69 2.72 3.00; N13 -3.60 -0.49 1.68; C14 -4.68 -0.95 2.57; H15 -4.34 -1.74 3.26; H16 -5.13 -0.12 3.14; H17 -5.50 -1.39 1.97; Ni(s) -0.68 -1.49 0.17; Ni(s) -1.64 0.70 0.03; Ni(s) -3.13 2.89 0.00; Ni(s) -0.61 2.87 0.05; Ni(s) -3.16 -1.50 0.09; Ni(s) -4.27 0.66 0.18"}, "doubts": ["Some of these results are doubtful; see the notes after them."], "notes_on_the_results": {"doubts": ["In DFT 1 of its 3 starts didn't stay whole, and the lowest of those became cyclo[C(CH3)(NCH3)N(CH3)SiH]*, so this minimum may be a high and short-lived one, whose energy is no guide to how strongly the face binds it."]}, "run_times": ["a search for a fragment's poses with the learned potential PET-MAD (81 atoms): 1,134 s on 16 vCPUs (Intel Xeon).", "relaxations with a learned potential, and not DFT (81 atoms): 56 s on one shared H100.", "rev-vdW-DF2 relaxation of a slab, 4 runs (64 to 81 atoms): 78 to 397 s each on 16 vCPUs (AMD EPYC, Intel Xeon).", "rev-vdW-DF2 single point on a slab, with a search for lower electronic states, 3 runs (64 to 81 atoms): 145 to 469 s each on 16 vCPUs (AMD EPYC, Intel Xeon).", "r²SCAN+rVV10 single point on a slab, with a search for lower electronic states, 2 runs (64 to 81 atoms): 527 to 550 s each on 16 vCPUs (AMD EPYC, Intel Xeon).", "optB88-vdW single point on a slab, with a search for lower electronic states, 2 runs (64 to 81 atoms): 158 to 310 s each on 16 vCPUs (AMD EPYC, Intel Xeon).", "RPBE single point on a slab, with a search for lower electronic states, 2 runs (64 to 81 atoms): 255 to 316 s each on 16 vCPUs (Intel Xeon).", "rev-vdW-DF2 force constants of an adsorbate by finite differences in the DFT code, 3 runs (81 atoms): 989 to 1,736 s each on 16 vCPUs (AMD EPYC, Intel Xeon)."]}